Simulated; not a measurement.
{"formula": "SrCa2Au2", "space_group": "P4/mbm", "property": "orbital make-up of the electronic states", "method": {"name": "r²SCAN, with Löwdin's projections of the states", "program": "our DFT code", "known_error": "In our tests on 61 crystals, our DFT code and VASP agreed within 0.05 eV on a centre and 1 point on a share nine times in ten, but another choice of orbitals often changes a share by 10 to 60% of itself, and typically moves a centre by 0.1 eV, or by 0.3 for an early metal's d and 0.7 for a metal's p."}, "notes": ["Our DFT code projects the states on free atoms' orbitals, made orthogonal by Löwdin's method, and our own script averages over energy, so counts and shares are approximate.", "A shell's centre is the mean energy of the middle 80% of its filled states, over all its element's atoms, and its marks are the means around their 10% and 90% points. Its count includes its share of the bonds, so a formally empty shell has one too.", "Energies are from the Fermi level, and states are counted down to −12 eV. A shell may have gaps between its marks, so its centre is a mean and needn't be a level. Weight in a distant band can pull a mark far out, and the centre too.", "Densities of states are of both spins, and are converged to about 5%, except beside narrow peaks and in dips. Those at the Fermi level are averaged over about 0.1 eV, so beside a steep edge they take in its tail.", "The empty d shells of Sr and Ca are projected on for the shares, and not for the counts.", "The d shells of Sr and Ca are wide enough to take in part of the neighbours' states, so their weight at the Fermi level can be too high.", "These states are calculated without spin–orbit coupling, which would split Au 5d."], "caution": "Some of these results are doubtful; see the notes after them.", "values": {"filled_shells": {"Au 5d": {"electrons_per_atom": 9.9, "centre_eV": -4.71, "lower_mark_eV": -5.2, "upper_mark_eV": -4.2}}, "states_at_the_fermi_level_per_eV_per_atom": 0.79, "mean_states_per_eV_per_atom_in_ranges_from_the_fermi_level": {"−1.5 to 0 eV": 0.44, "−0.3 to 0 eV": 0.57, "0 to 0.3 eV": 0.7, "0 to 1.5 eV": 0.86}, "shares_at_the_fermi_level_percent": {"Sr 4d": 28, "Ca 3d": 28, "Au 5d": 3, "the rest": 41}, "states_at_the_fermi_level_per_eV_per_atom_of_its_element": {"Sr 4d": 1.12, "Ca 3d": 0.55, "Au 5d": 0.053}}, "structure": {"cell": {"a": 8.164, "c": 4.293}, "sites": [["Sr", "2a", 0, 0, 0], ["Ca", "4h", 0.1556, 0.6556, 0.5], ["Au", "4g", 0.369, 0.869, 0]], "relaxed_in": "r²SCAN", "starting_structure": "a calculated one from the Alexandria database"}, "ground_state": {"method": "r²SCAN", "program": "our DFT code", "energy_above_hull_meV_per_atom": 54, "magnetic_order": "none"}, "notes_on_the_results": {"notes": ["Within 1.5 eV of the Fermi level the density of states, per eV and atom and averaged over about 0.1 eV, is highest (1.55) at +1.15 eV. Within 1.5 eV of the Fermi level it is lowest (0.19) at −0.75 eV.", "The rest of the states lies in shells that aren't named, such as most elements' outer s, or in no orbital, as between the atoms. At the Fermi level it is so large that the named shells are a poor description. Most metals' empty p shells aren't projected on, so their neighbours' counts and shares take in part of that weight."]}, "run_times": {"this_property": ["Our DFT code, r²SCAN single point with density of states, 2 runs (10 atoms, 200 k-points, 960-point k-mesh for the density of states): 19 to 23 s each on 16 vCPUs (AMD EPYC).", "Of these, the runs added for the analysis of the shells (methods run: r²SCAN) used 5.1 vCPU-minutes.", "Of these, the runs added for the analysis of the Fermi level (methods run: r²SCAN) used 6.1 vCPU-minutes.", "A calculation may also rest on runs that weren't added for it."]}}